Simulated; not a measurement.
{"formula": "Y2Bi", "space_group": "Pnma", "property": "plasma frequency and Fermi velocity", "method": {"name": "r²SCAN+rVV10", "program": "The DFT code and BoltzTraP2 26.3.1", "known_error": "In our tests on 28 metals, its plasma frequencies missed the measured ones by 13% in the median and were mostly too high, most of all in the magnets Fe and FeSn, at 1.7 and 2.6 times the measured."}, "notes": ["BoltzTraP2 interpolated the bands from 1785 irreducible k-points. The sums over the Fermi surface are at 300 K, without spin–orbit coupling. The plasma frequency is Drude's, unscreened. All electrons are taken to have one mean free path λ, which isn't calculated. Correlations that make electrons heavier are left out.", "These are the figures of the magnetic order that is given, and can change much with that order.", "The remaining notes are on the crystal's structure and ground state.", "r²SCAN+rVV10 can give a metal moments that are too large, or that the real one lacks, and can choose the wrong order."], "caution": "The crystal's structure or ground state is in some doubt; see the notes after the results.", "structure": {"cell": {"a": 7.97, "b": 4.479, "c": 9.933}, "sites": [["Y", "4c", 0.0556, 0.25, 0.1766], ["Y", "4c", 0.1317, 0.25, 0.5589], ["Bi", "4c", 0.2313, 0.25, 0.8648]], "relaxed_in": "r²SCAN+rVV10", "starting_structure": "a calculated one from the Alexandria database"}, "values": {"plasma_frequency_eV": 1.41, "rms_fermi_velocity_1e5_m_per_s": 2.15, "resistivity_times_mean_free_path_1e-16_ohm_m2": 60.0, "lowest_plasma_frequency_eV": 1.24, "highest_plasma_frequency_eV": 1.55, "resistivity_times_mean_free_path_along_best_axis_1e-16_ohm_m2": 49.6, "resistivity_times_mean_free_path_along_worst_axis_1e-16_ohm_m2": 83.8, "spin_polarisation_of_current_percent": 35}, "ground_state": {"method": "r²SCAN+rVV10", "program": "dft", "energy_above_hull_meV_per_atom": 47, "magnetic_order": "ferromagnetic"}, "notes_on_the_results": {"notes": ["The plasma frequency is 1.55 eV along c, 1.41 along b and 1.24 along a, with a root mean square of 1.41.", "The resistivity times λ is 49.6 × 10⁻¹⁶ Ω m² along c, 55.9 along b and 83.8 along a, with a harmonic mean of 60.0.", "The mean plasma frequency is 1.16 eV for the majority spin and 0.80 eV for the minority spin, which add in squares. In these sums the two spins have 0.37 and 0.11 states per eV and atom, with root-mean-square velocities of 2.02 and 2.52 × 10⁵ m/s. With one relaxation time, the current's spin polarisation is 35%, in favour of the majority spin.", "The remaining notes are on the crystal's structure and ground state.", "Another structure of this formula, one from OQMD in space group P4/nmm, lies 46 meV per atom below the crystal."]}, "run_times": {"this_property": ["r²SCAN+rVV10 single point with band energies, 11 runs (12 atoms, 280 k-points, spin-polarised): from 35 s to 2.0 min (both of those: bands at 320 k-points) on 16 vCPUs, summing to 13 min.", "BoltzTraP2, band interpolation and Boltzmann transport, 5 runs (12 atoms, 16 bands): from 4 s (50 irreducible k-points) to 28 s (1,785 irreducible k-points) on 4 vCPUs (AMD EPYC), summing to 48 s.", "Together these used 3.6 vCPU-hours."]}}